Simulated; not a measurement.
{"material": "amorphous Al₃₁Si₁₆Te₅₃ oxide", "family": "optical oxide films and glasses", "design": {"base": "Te", "second": "Al", "second_percent": 31, "third": "Si", "third_percent": 16, "fourth": null, "fourth_percent": 0}, "nominal_atomic_percent": {"Al": 10.9, "O": 64.85, "Si": 5.62, "Te": 18.63}, "method": "One cell of this glass, which learned potentials quenched from the melt and DFT then relaxed. One cell's values scatter about the glass's. Springs kept the hot anions from pairing. So fast a quench leaves more disorder than a real glass has, and the composition may really crystallise or unmix. VASP then calculated the cells in r²SCAN+rVV10 at one k-point, without spin. A cell counts as relaxed if no force is over 0.15 eV/Å. A learned potential proposes how the ions follow a strain or a field, and directions in which it slides are pinned. That can leave one cell's modulus a fifth too high. The moduli are Voigt's averages, an upper bound. Neighbours are counted within 1.32 times the cation's usual distance to its three nearest anions, and their means are over the cations. The mean bond length averages each kind of bond's median. The formation energy is from the elements' crystals and molecules, whose runs had their own cutoff and k-meshes, with no correction. The electrons' responses are plain r²SCAN's. The spectrum is of independent electrons on a finer mesh, with the empty bands raised by HSE06's shift. Tauc's line is fitted where α is 30,000 to 200,000 per cm, and no gap is given where it ends well below the cells' lowest transitions. The index is at 633 nm, from ε∞ in a finite field, with that spectrum's dispersion.", "check_against_measurements": {"summary": "Against measurements on dense films and bulk glasses of oxides and oxynitrides, this method's mean error, and its root-mean-square error in a change, were: density 1% low and 5% (45 cases); Young's modulus 18% low and 21% (29 cases); index 1% high and 3% (34 cases); dielectric constant κ 3% low and 37% (76 cases); Tauc gap 13% low and 23% (31 cases, and 1 with no value). Over amorphous materials of all sorts, they were 1% high and 2% for 50 bond lengths, and 1% high and 13% for 53 coordination numbers. No formation energy or thermal conductivity was compared.", "properties": {"density": {"bar": "met", "least_change_taken_as_resolved": "12%"}, "Young's modulus": {"bar": "missed, with an error in a change of 21% (23% among films), against a bar of 11% and 64% for predicting no change", "least_change_taken_as_resolved": "26%"}, "refractive index": {"bar": "missed, with an error in a change of 4.1% among films, against a bar of 3.5% and 19% for predicting no change", "least_change_taken_as_resolved": "7%"}, "dielectric constant κ": {"bar": "missed, with an error in a change of 37% (45% among films), against a bar of 15% and 90% for predicting no change", "least_change_taken_as_resolved": "57%"}, "Tauc gap": {"bar": "missed, with an error in a change of 23%, against a bar of 9% and 39% for predicting no change", "least_change_taken_as_resolved": "26%"}, "mean bond length": {"bar": "missed, with an error in a change of 2.7% among films, against a bar of 2% and 22% for predicting no change", "least_change_taken_as_resolved": "4%"}, "mean coordination number": {"bar": "missed, with an error in a change of 13% (15% among films), against a bar of 10% and 69% for predicting no change", "least_change_taken_as_resolved": "17%"}}}, "atoms_in_the_cell": {"Al": 10, "O": 63, "Si": 6, "Te": 18}, "density_g_per_cm3": 4.436, "youngs_modulus_gpa": 57.804, "mean_coordination": 4.118, "mean_bond_length_angstrom": 1.843, "formation_energy_ev_per_atom": -1.981, "static_dielectric_constant": 11.075, "refractive_index": 1.919, "tauc_gap_ev": 3.747, "bulk_modulus_gpa": 39.601, "shear_modulus_gpa": 22.998, "electronic_dielectric_constant": 3.523, "hse06_gap_between_levels_at_gamma_ev": 3.646, "failures": [], "structure_from_the_learned_potential": {"cubic_cell_side_angstrom": 11.117, "positions_angstrom": {"Al": [[9.251, 5.937, 3.231], [1.105, 0.17, 5.012], [5.443, 2.417, 5.742], [7.525, 9.61, 7.642], [2.459, 8.825, 6.814], [0.998, 5.967, 1.909], [2.495, 8.826, 1.003], [1.902, 8.417, 3.981], [2.667, 2.573, 4.096], [1.901, 0.431, 2.052]], "O": [[1.192, 7.6, 1.05], [8.825, 3.772, 8.888], [3.411, 0.468, 1.154], [7.103, 4.674, 10.938], [1.34, 1.3, 6.367], [2.214, 0.864, 3.772], [1.727, 6.511, 3.536], [0.005, 4.381, 1.652], [6.478, 10.613, 6.685], [9.972, 4.689, 4.216], [1.276, 7.709, 7.494], [8.216, 1.244, 3.548], [10.668, 0.479, 4.332], [10.308, 3.782, 6.588], [0.244, 8.89, 3.499], [4.809, 4.643, 0.797], [0.287, 3.09, 8.939], [1.165, 3.454, 4.416], [10.409, 6.759, 2.228], [0.078, 10.193, 9.554], [7.418, 0.956, 9.528], [0.892, 1.82, 1.646], [8.857, 6.523, 9.651], [2.988, 7.7, 5.292], [4.105, 8.59, 7.536], [3.453, 3.349, 2.756], [8.774, 10.21, 10.886], [6.49, 6.771, 1.474], [8.539, 7.011, 4.398], [2.18, 10.308, 7.951], [5.966, 6.983, 9.571], [4.424, 6.381, 3.031], [9.086, 10.19, 8.117], [2.446, 9.192, 10.287], [1.874, 4.636, 7.002], [4.728, 1.012, 9.98], [3.643, 2.547, 5.611], [0.193, 5.696, 9.015], [9.665, 1.535, 7.755], [5.429, 4.876, 7.737], [8.411, 4.985, 2.019], [1.795, 9.723, 5.383], [3.024, 9.018, 2.739], [3.499, 6.644, 9.313], [6.88, 9.876, 3.909], [6.132, 3.919, 5.37], [7.629, 5.713, 6.541], [9.994, 6.768, 6.67], [6.577, 2.592, 1.556], [9.294, 2.1, 1.07], [9.159, 10.094, 2.52], [2.324, 5.168, 1.075], [5.615, 1.056, 4.674], [4.039, 7.904, 0.686], [1.15, 10.127, 1.314], [6.265, 9.405, 0.789], [6.751, 9.279, 9.184], [3.174, 2.868, 0.078], [2.111, 0.722, 10.035], [5.237, 6.394, 5.568], [7.866, 8.313, 6.598], [5.655, 1.929, 7.434], [2.96, 2.643, 8.394]], "Si": [[1.667, 10.383, 9.486], [10.044, 3.07, 8.002], [3.373, 1.294, 10.902], [6.121, 5.245, 6.284], [3.362, 3.997, 1.271], [8.469, 6.983, 5.999]], "Te": [[1.743, 4.329, 8.817], [3.034, 1.261, 7.146], [7.612, 8.7, 10.808], [10.756, 7.395, 8.348], [5.21, 8.078, 2.17], [5.533, 10.344, 5.09], [4.412, 8.443, 9.4], [6.091, 2.184, 9.25], [10.646, 2.8, 2.49], [6.486, 4.762, 1.887], [7.731, 1.127, 1.642], [9.597, 0.31, 9.424], [3.511, 5.983, 4.624], [8.999, 4.892, 10.513], [4.979, 5.385, 9.56], [0.303, 4.845, 5.446], [8.969, 10.69, 4.274], [10.76, 8.725, 1.715]]}}, "structure_relaxed_by_dft": {"cubic_cell_side_angstrom": 11.19, "positions_angstrom": {"Al": [[9.326, 5.957, 3.271], [1.131, 0.165, 5.011], [5.479, 2.453, 5.811], [7.565, 9.661, 7.71], [2.467, 8.895, 6.852], [1.028, 6.004, 1.954], [2.493, 8.878, 1.003], [1.952, 8.47, 4.012], [2.693, 2.598, 4.114], [1.909, 0.45, 2.042]], "O": [[1.203, 7.64, 1.084], [8.878, 3.782, 8.936], [3.426, 0.485, 1.155], [7.15, 4.735, 11.008], [1.36, 1.286, 6.376], [2.218, 0.892, 3.764], [1.773, 6.56, 3.57], [0.009, 4.406, 1.687], [6.474, 10.639, 6.772], [10.029, 4.664, 4.226], [1.233, 7.802, 7.482], [8.327, 1.245, 3.512], [10.764, 0.438, 4.317], [10.369, 3.76, 6.629], [0.297, 8.931, 3.537], [4.839, 4.697, 0.798], [0.272, 3.167, 9.018], [1.189, 3.471, 4.464], [10.526, 6.799, 2.322], [0.083, 10.307, 9.581], [7.436, 0.936, 9.525], [0.897, 1.83, 1.61], [8.927, 6.52, 9.699], [3.018, 7.755, 5.333], [4.087, 8.597, 7.616], [3.474, 3.366, 2.763], [8.813, 10.231, 10.945], [6.476, 6.819, 1.473], [8.622, 7.004, 4.468], [2.204, 10.377, 7.997], [5.949, 7.014, 9.64], [4.446, 6.444, 3.05], [9.124, 10.256, 8.191], [2.438, 9.257, 10.355], [1.846, 4.657, 7.026], [4.745, 1.038, 10.038], [3.675, 2.525, 5.628], [0.255, 5.776, 9.052], [9.801, 1.513, 7.854], [5.38, 4.99, 7.78], [8.461, 5.118, 1.992], [1.853, 9.804, 5.399], [3.069, 9.029, 2.741], [3.494, 6.678, 9.405], [6.943, 9.98, 3.969], [6.137, 3.978, 5.461], [7.627, 5.8, 6.637], [10.036, 6.781, 6.756], [6.67, 2.61, 1.527], [9.373, 2.143, 1.076], [9.242, 10.068, 2.603], [2.334, 5.185, 1.106], [5.756, 1.091, 4.766], [4.053, 7.974, 0.678], [1.176, 10.178, 1.363], [6.294, 9.439, 0.786], [6.807, 9.283, 9.256], [3.215, 2.895, 0.076], [2.144, 0.725, 10.1], [5.27, 6.473, 5.575], [7.961, 8.403, 6.626], [5.659, 1.969, 7.508], [2.911, 2.647, 8.402]], "Si": [[1.682, 10.466, 9.536], [10.112, 3.07, 8.069], [3.397, 1.313, 10.971], [6.123, 5.327, 6.34], [3.398, 4.026, 1.276], [8.517, 7.032, 6.07]], "Te": [[1.743, 4.363, 8.838], [3.041, 1.27, 7.166], [7.648, 8.738, 10.892], [10.836, 7.439, 8.384], [5.203, 8.139, 2.171], [5.596, 10.453, 5.138], [4.414, 8.468, 9.465], [6.121, 2.179, 9.316], [10.736, 2.802, 2.47], [6.546, 4.853, 1.854], [7.807, 1.158, 1.624], [9.647, 0.287, 9.491], [3.545, 6.055, 4.649], [9.045, 4.902, 10.561], [4.968, 5.415, 9.617], [0.266, 4.823, 5.471], [9.038, 10.784, 4.302], [10.85, 8.752, 1.781]]}}, "run_times": ["melt and quench on the learned potential PET-MAD-S 1.6 (with VASP's single points, to correct its pressure), 6 runs (97 to 102 atoms): 10,353 to 11,316 s each on 4 vCPUs (AMD EPYC).", "r²SCAN+rVV10 relaxation in VASP, 6 runs (97 to 102 atoms): 433 to 1,864 s each on 16 vCPUs (AMD EPYC, Intel Xeon).", "r²SCAN response to a field in VASP, 4 runs (97 to 102 atoms): 1,085 to 2,059 s each on 16 vCPUs (AMD EPYC).", "r²SCAN+rVV10 force constants in VASP, 4 runs (97 to 102 atoms): 503 to 1,031 s each on 16 vCPUs (AMD EPYC).", "r²SCAN+rVV10 elastic constants in VASP, 6 runs (97 to 102 atoms): 626 to 1,027 s each on 16 vCPUs (AMD EPYC, Intel Xeon).", "HSE06 levels in VASP, 4 runs (97 to 102 atoms): 145 to 281 s each on 16 vCPUs (AMD EPYC).", "r²SCAN optical spectrum in VASP, 4 runs (97 to 102 atoms): 480 to 773 s each on 16 vCPUs (AMD EPYC)."]}